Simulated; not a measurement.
{"formula": "Ni6SnSb", "space_group": "Pmm2", "property": "Bader charges", "method": {"name": "r²SCAN, with Bader's analysis of the density", "program": "our DFT code", "known_error": "In our tests on over 100 crystals, our DFT code's and VASP's mean charges of an element differed by 0.01 e in the median, and by about 0.3 e at most, in perchlorates, where our DFT code's match a calculation with all the electrons."}, "notes": ["A Bader charge is not an oxidation state: in a salt it's usually smaller, and in an alloy it also counts how the atoms share the space.", "Our own script averages the atoms' charges, and gives any maximum of the density on a bond between two like atoms of a non-metal or metalloid to those atoms.", "Electrons between the atoms, as in an electride, count as an atom's unless the density has a maximum there.", "The values leave out spin–orbit coupling."], "structure": {"cell": {"a": 4.238, "b": 5.272, "c": 4.484}, "sites": [["Ni", "1a", 0, 0, 0], ["Ni", "1d", 0.5, 0.5, 0.3822], ["Ni", "2g", 0, 0.2482, 0.5165], ["Ni", "2h", 0.5, 0.2468, 0.8611], ["Sn", "1b", 0, 0.5, 0.0127], ["Sb", "1c", 0.5, 0, 0.3643]], "relaxed_in": "r²SCAN", "starting_structure": "a calculated one from the Materials Project"}, "values": {"mean_charges_e": {"Ni": -0.14, "Sn": 0.52, "Sb": 0.3}, "mean_basin_volumes_Å3": {"Ni": 11.4, "Sn": 15.1, "Sb": 16.4}}, "ground_state": {"method": "r²SCAN", "program": "our DFT code", "energy_above_hull_meV_per_atom": 17, "magnetic_order": "none"}, "run_times": {"this_property": ["Our DFT code, r²SCAN single point with Bader charges (8 atoms, 882 k-points): 75 s on 4 vCPUs (AMD EPYC)."]}}